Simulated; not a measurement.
{"formula": "SnCl4·2H2O", "space_group": "Pbcn", "property": "band gap under pressure", "method": {"name": "r²SCAN+rVV10, from cells of slightly less and more volume with the shape and atoms relaxed, at 0 K", "program": "dft", "known_error": "In our tests of r²SCAN on nine mostly stiff crystals without moments, the gap's dE/d ln V was on average 1.0 eV from the measured one and its dE/dP 7 meV per GPa, though a soft crystal's error per GPa can be many times that."}, "notes": ["Its molecules, chains or layers are only weakly bound to one another, so the modulus, and any slope per GPa, is rough.", "The slopes leave out spin–orbit coupling, which can change them.", "The remaining notes are on the crystal's structure and ground state.", "In a crystal of molecules, the gap in r²SCAN+rVV10 was typically 35 to 45% narrower than by G₀W₀ in our tests."], "structure": {"cell": {"a": 9.171, "b": 7.114, "c": 11.02}, "sites": [["Sn", "4c", 0, 0.06, 0.25], ["O", "8d", 0.0743, 0.1697, 0.6364], ["H", "8d", 0.0218, 0.2007, 0.5615], ["H", "8d", 0.1793, 0.1847, 0.6228], ["Cl", "8d", 0.0857, 0.2916, 0.1026], ["Cl", "8d", 0.2253, 0.0276, 0.3496]], "relaxed_in": "r²SCAN+rVV10", "starting_structure": "a calculated one from the Materials Project"}, "values": {"gap_slope_with_pressure_meV_per_GPa": -221, "gap_slope_with_log_volume_eV": 2.69, "least_direct_gap_slope_with_log_volume_eV": 2.69, "hydrostatic_bulk_modulus_GPa": 12.2}, "ground_state": {"method": "r²SCAN+rVV10", "program": "dft", "energy_above_hull_meV_per_atom": 0, "band_gap_eV": 3.38, "band_gap_with_spin_orbit_eV": 3.38, "magnetic_order": "none"}, "notes_on_the_results": {"notes": ["With 2% less and more volume (steps of 0.02 in ln V), and the shape and atoms relaxed, the pressure changes by +0.27 and −0.22 GPa, which is a bulk modulus of 12.2 GPa. Each 1% of volume changes a by 0.09%, b by 0.70% and c by 0.21%.", "The r²SCAN+rVV10 gap changes by −55 meV when squeezed and by +53 meV when stretched, so dE/d ln V is 2.69 eV and dE/dP is −220.9 meV per GPa.", "The gap stays direct, so the least direct gap has nearly the same slope."]}, "run_times": {"this_property": ["r²SCAN+rVV10 relaxation in a fixed cell, 8 runs (44 atoms, 60 k-points): from 31 s (1 step) to 2.1 min (7 steps) on 16 vCPUs, summing to 9.1 min.", "r²SCAN+rVV10 single point with band energies, 3 runs (44 atoms): from 16 s (18 k-points, bands at 19 k-points) to 19 s (16 k-points, bands at 42 k-points) on 16 vCPUs (AMD EPYC), summing to 53 s.", "Together these used 2.7 vCPU-hours."]}}